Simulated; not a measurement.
{"property": "core-level binding energies and their shifts (XPS)", "surface": "bare W(110)", "species": "C4F6 (hexafluorobutadiene), after a reaction on the surface. It is split into 3 × F (bonded to the surface's W) and C4F3 (bonded to the surface's W). Within the adsorbate 3 C–F bonds opened.", "structure_from": "r²SCAN+rVV10 in our DFT code relaxed it, after a search with a learned potential. That search was for the whole adsorbate and met this product on the way, so other products may lie lower, and the barrier to it wasn't calculated. In that functional it lies at -9.31 eV from the clean slab and the free adsorbate.", "series": ["Core levels of the products of the adsorption of the fluorocarbons on bare W(110), changing the carbon frame", "Core levels of the products of the adsorption of C4F6 on the close-packed faces of bare metals, changing the metal", "Core levels of the products of the adsorption of C4F6 on the metals, nitrides and oxides that meet in selective deposition, changing the surface"], "slab": "The slab was cut from the bulk crystal, with 4 atomic layers. The lowest 2 are held at the bulk's places. Here its cell has 64 W, 6 F and 4 C in all, on 1.13 nm², which makes 0.88 of the added species per nm².", "definition": "A binding energy is the energy that takes one electron out of that atom's core shell, with the other electrons relaxed and the nuclei held, as in the main line of an X-ray photoelectron spectrum (XPS). It counts from the Fermi level. For a shift from a gas, the clean face's work function is added. A shift is this line less the other, so that a positive one is a higher binding energy. Its initial-state part is the change in the depth of the shell's Kohn–Sham level without a hole, and its final-state part is the rest, which is negative where the hole is better screened. Satellites, multiplets and vibrations are left out.", "method": "Plane-wave PAW DFT in VASP 6.6.1, in r²SCAN, RPBE and PBEsol, all on that one structure, with a cutoff of 450 eV, real-space projectors, Gaussian smearing of 0.15 eV, a Γ-centred 3×3 mesh, and the Coulomb kernel cut off across the vacuum. The PAW files are W_sv_GW, F and C. Each energy is the difference of two self-consistent total energies, with and without the hole (ΔSCF). The hole is spherical and has no spin, and the rest of the core is frozen. The runs have no spin. The electron goes to the Fermi level. Our own classical correction, for a charge and its mirror image with the calculated dipole, takes out the repulsion of the hole's periodic images. Charges are Bader's, from critic2, and count the hole's own. They're only a rough guide to a shift, since a hole makes its atom's basin swell, and the border between two atoms of one element moves easily. So a species' gain of Bader electrons overstates what the hole draws from the slab, most of all where its atom is bonded to the surface. A bond here is a distance within about 0.4 Å of the sum of two covalent radii.", "scale": "The calculation gives only differences, so each functional is made to match one measured line of each element, which no shift depends on: F 1s at 694.31 eV in HF gas (as given by Beach, 1985); C 1s at 290.84 eV in CH4 gas (as given by Wang and Chong, 2025); W 4f7/2 at 31.4 eV from the Fermi level in tungsten (as given by the X-Ray Data Booklet).", "known_errors": "Our lab check was on faces of metals, clean and with atoms or small molecules. r²SCAN missed 19 measured shifts of the substrate's own top atoms by 0.07 eV on average, or 20% of their mean size (RPBE by 0.06 eV and PBEsol by 0.06 eV), and by 0.1 at most, and had the right sign in 15 of the 15 of 0.2 eV or more. It missed 34 binding energies by 0.20 eV on average, or 0.05% (RPBE by 0.26 eV and PBEsol by 0.27 eV), and by 0.7 at most. In a change of those from one species or surface to another it missed by 0.29 eV, or 23% of the changes' mean size. That met our own marks. It had no case like this one, with such a species on this sort of substrate, so these values' errors may be larger. On the molecules by which we chose the PAW files, r²SCAN's shifts differed on average from those of all-electron PySCF, whose whole core relaxes, by 0.03 eV for F (3%; 8 molecules; 0.01 eV in the final-state part alone), 0.05 eV for C (1%; 10 molecules; 0.03 eV in the final-state part alone) and 0.07 eV for W (1%; 4 molecules; 0.03 eV in the final-state part alone). In tests on Al, Cu or Ru, a line moved by 0.02 eV on average and 0.07 at most with the holes twice as far apart, at the same coverage (6 holes, in PBEsol); by 0.01 eV on average and 0.02 at most with a finer k-mesh (6 holes, in PBEsol); by 0.04 eV on average and 0.14 at most with a cutoff of 600 eV and exact projectors (6 holes, in r²SCAN). At the top of a tall species the holes' distance moved one by 0.11 eV. No thicker slab of a metal was tested. No shift of a surface species from a free molecule was checked against measurements, and such a one also has the error of the face's vacuum level. The lines are for this coverage, and include the field of the species in the other cells. In three PBEsol tests outside metals, a quarter of the coverage moved a line by 0.14 to 0.37 eV, or 14 to 27% of the species' change to the vacuum level. A line also depends on its structure: bonds 0.02 Å shorter moved one molecule's Hf 4f by 0.22 eV.", "substrate": {"about": "Its own lines are of a hole in a supercell of 64 atoms of the bulk crystal, at the slab's calculated lattice. The scales' crystals have lattices of their own, so even a pure metal's line can differ a little from the one that sets its scale.", "binding_energy_eV": {"W 4f7/2": {"r²SCAN": 31.39, "RPBE": 31.39, "PBEsol": 31.39}}, "clean_face's_work_function_eV": {"r²SCAN": 4.92, "RPBE": 4.68, "PBEsol": 4.92}, "work_function_with_the_species_in_r²SCAN_eV": 5.49}, "lines": [{"line": "F 1s", "atom": "F1", "which_is": "F, bonded to 2 W of the surface", "atoms_like_it_with_itself": 2, "bond_lengths_ang": {"surface W": [2.07, 2.16]}, "height_over_the_clean_face's_outermost_heavy_atom_ang": 1.7, "binding_energy_eV": {"r²SCAN": 684.13, "RPBE": 684.18, "PBEsol": 684.29}, "shifts": [{"from": "free C4F6's F bonded to C (the mean of 4 such atoms, at 694.78 eV in r²SCAN)", "eV": {"r²SCAN": -5.73, "RPBE": -5.71, "PBEsol": -5.55}, "initial-state_part_in_r²SCAN_eV": -1.76, "final-state_part_in_r²SCAN_eV": -3.97}], "in_r²SCAN": {"bader_charge_without_and_with_the_hole_e": [-0.71, -0.06], "species'_gain_of_bader_electrons_with_the_hole": 0.42, "correction_for_the_hole's_images_already_included_eV": 0.0}}, {"line": "C 1s", "atom": "C2", "which_is": "C in C4F3, bonded to 2 C, and to 3 W of the surface", "atoms_like_it_with_itself": 1, "bond_lengths_ang": {"C": [1.44, 1.46], "surface W": [2.16, 2.21, 2.28]}, "height_over_the_clean_face's_outermost_heavy_atom_ang": 1.4, "binding_energy_eV": {"r²SCAN": 284.12, "RPBE": 284.18, "PBEsol": 284.34}, "shifts": [{"from": "free C4F6's C bonded to 2 C and F", "eV": {"r²SCAN": -5.13, "RPBE": -4.99, "PBEsol": -4.84}, "initial-state_part_in_r²SCAN_eV": -1.4, "final-state_part_in_r²SCAN_eV": -3.73}], "in_r²SCAN": {"bader_charge_without_and_with_the_hole_e": [-0.67, -1.37], "species'_gain_of_bader_electrons_with_the_hole": 0.94, "correction_for_the_hole's_images_already_included_eV": 0.0}}, {"line": "F 1s", "atom": "F3", "which_is": "F, bonded to W of the surface", "atoms_like_it_with_itself": 1, "bond_lengths_ang": {"surface W": [1.87]}, "height_over_the_clean_face's_outermost_heavy_atom_ang": 2.1, "binding_energy_eV": {"r²SCAN": 683.72, "RPBE": 683.76, "PBEsol": 683.84}, "shifts": [{"from": "free C4F6's F bonded to C (the mean of 4 such atoms, at 694.78 eV in r²SCAN)", "eV": {"r²SCAN": -6.14, "RPBE": -6.12, "PBEsol": -6.0}, "initial-state_part_in_r²SCAN_eV": -2.21, "final-state_part_in_r²SCAN_eV": -3.93}], "in_r²SCAN": {"bader_charge_without_and_with_the_hole_e": [-0.62, 0.0], "species'_gain_of_bader_electrons_with_the_hole": 0.48, "correction_for_the_hole's_images_already_included_eV": -0.01}}, {"line": "C 1s", "atom": "C4", "which_is": "C in C4F3, bonded to F and C, and to 3 W of the surface", "atoms_like_it_with_itself": 1, "bond_lengths_ang": {"F": [1.36], "C": [1.46], "surface W": [2.25, 2.27, 2.31]}, "height_over_the_clean_face's_outermost_heavy_atom_ang": 1.5, "binding_energy_eV": {"r²SCAN": 285.67, "RPBE": 285.68, "PBEsol": 285.88}, "shifts": [{"from": "free C4F6's C bonded to 2 F and C", "eV": {"r²SCAN": -5.51, "RPBE": -5.35, "PBEsol": -5.17}, "initial-state_part_in_r²SCAN_eV": -1.78, "final-state_part_in_r²SCAN_eV": -3.73}], "in_r²SCAN": {"bader_charge_without_and_with_the_hole_e": [0.05, -0.6], "species'_gain_of_bader_electrons_with_the_hole": 0.97, "correction_for_the_hole's_images_already_included_eV": 0.0}}, {"line": "C 1s", "atom": "C5", "which_is": "C in C4F3, bonded to F and C, and to 2 W of the surface", "atoms_like_it_with_itself": 1, "bond_lengths_ang": {"F": [1.37], "C": [1.4], "surface W": [2.15, 2.35]}, "height_over_the_clean_face's_outermost_heavy_atom_ang": 1.9, "binding_energy_eV": {"r²SCAN": 285.29, "RPBE": 285.28, "PBEsol": 285.45}, "shifts": [{"from": "free C4F6's C bonded to 2 F and C", "eV": {"r²SCAN": -5.89, "RPBE": -5.75, "PBEsol": -5.59}, "initial-state_part_in_r²SCAN_eV": -2.53, "final-state_part_in_r²SCAN_eV": -3.36}], "in_r²SCAN": {"bader_charge_without_and_with_the_hole_e": [0.23, -0.59], "species'_gain_of_bader_electrons_with_the_hole": 0.9, "correction_for_the_hole's_images_already_included_eV": 0.0}}, {"line": "C 1s", "atom": "C6", "which_is": "C in C4F3, bonded to F and 2 C, and to W of the surface", "atoms_like_it_with_itself": 1, "bond_lengths_ang": {"F": [1.33], "C": [1.4, 1.44], "surface W": [2.39]}, "height_over_the_clean_face's_outermost_heavy_atom_ang": 2.3, "binding_energy_eV": {"r²SCAN": 286.23, "RPBE": 286.15, "PBEsol": 286.3}, "shifts": [{"from": "free C4F6's C bonded to 2 C and F", "eV": {"r²SCAN": -3.02, "RPBE": -3.01, "PBEsol": -2.88}, "initial-state_part_in_r²SCAN_eV": 0.38, "final-state_part_in_r²SCAN_eV": -3.4}], "in_r²SCAN": {"bader_charge_without_and_with_the_hole_e": [0.45, -0.58], "species'_gain_of_bader_electrons_with_the_hole": 0.9, "correction_for_the_hole's_images_already_included_eV": 0.0}}, {"line": "F 1s", "atom": "F7", "which_is": "F in C4F3, bonded to C", "atoms_like_it_with_itself": 3, "bond_lengths_ang": {"C": [1.37]}, "height_over_the_clean_face's_outermost_heavy_atom_ang": 2.7, "binding_energy_eV": {"r²SCAN": 685.58, "RPBE": 685.58, "PBEsol": 685.64}, "shifts": [{"from": "free C4F6's F bonded to C (the mean of 6 such atoms, at 694.42 eV in r²SCAN, which lie from 693.71 to 694.79)", "eV": {"r²SCAN": -3.92, "RPBE": -3.95, "PBEsol": -3.85}, "initial-state_part_in_r²SCAN_eV": -0.9, "final-state_part_in_r²SCAN_eV": -3.02}], "in_r²SCAN": {"bader_charge_without_and_with_the_hole_e": [-0.67, 0.01], "species'_gain_of_bader_electrons_with_the_hole": 0.71, "range_of_the_like_atoms'_initial-state_shifts_from_this_one_eV": [-0.05, 0.32], "correction_for_the_hole's_images_already_included_eV": -0.02}}, {"line": "W 4f7/2", "atom": "W8", "which_is": "surface W bonded to 10 W, and to 3 C of the species", "atoms_like_it_with_itself": 1, "bond_lengths_ang": {"W": "2.68 to 3.23", "species C": [2.28, 2.35, 2.39]}, "height_over_the_clean_face's_outermost_heavy_atom_ang": 0.1, "binding_energy_eV": {"r²SCAN": 31.41, "RPBE": 31.4, "PBEsol": 31.4}, "shifts": [{"from": "the substrate's own line", "eV": {"r²SCAN": 0.01, "RPBE": 0.01, "PBEsol": 0.01}, "initial-state_part_in_r²SCAN_eV": 0.1, "final-state_part_in_r²SCAN_eV": -0.09}], "in_r²SCAN": {"bader_charge_without_and_with_the_hole_e": [0.38, -0.2], "correction_for_the_hole's_images_already_included_eV": 0.0}}, {"line": "W 4f7/2", "atom": "W9", "which_is": "surface W bonded to 10 W, and to 2 C of the species", "atoms_like_it_with_itself": 2, "bond_lengths_ang": {"W": "2.64 to 3.17", "species C": [2.16, 2.25]}, "height_over_the_clean_face's_outermost_heavy_atom_ang": 0.0, "binding_energy_eV": {"r²SCAN": 31.15, "RPBE": 31.16, "PBEsol": 31.16}, "shifts": [{"from": "the substrate's own line", "eV": {"r²SCAN": -0.24, "RPBE": -0.23, "PBEsol": -0.23}, "initial-state_part_in_r²SCAN_eV": -0.15, "final-state_part_in_r²SCAN_eV": -0.09}], "in_r²SCAN": {"bader_charge_without_and_with_the_hole_e": [0.36, -0.23], "correction_for_the_hole's_images_already_included_eV": 0.0}}, {"line": "W 4f7/2", "atom": "W10", "which_is": "surface W bonded to 10 W, and to C and F of the species", "atoms_like_it_with_itself": 2, "bond_lengths_ang": {"W": "2.68 to 3.30", "species C": [2.15], "species F": [2.16]}, "height_over_the_clean_face's_outermost_heavy_atom_ang": 0.2, "binding_energy_eV": {"r²SCAN": 31.49, "RPBE": 31.48, "PBEsol": 31.48}, "shifts": [{"from": "the substrate's own line", "eV": {"r²SCAN": 0.1, "RPBE": 0.09, "PBEsol": 0.09}, "initial-state_part_in_r²SCAN_eV": 0.27, "final-state_part_in_r²SCAN_eV": -0.17}], "in_r²SCAN": {"bader_charge_without_and_with_the_hole_e": [0.61, 0.04], "correction_for_the_hole's_images_already_included_eV": 0.0}}, {"line": "W 4f7/2", "atom": "W11", "which_is": "surface W bonded to 10 W, and to F of the species", "atoms_like_it_with_itself": 2, "bond_lengths_ang": {"W": "2.63 to 3.22", "species F": [2.08]}, "height_over_the_clean_face's_outermost_heavy_atom_ang": 0.0, "binding_energy_eV": {"r²SCAN": 31.34, "RPBE": 31.35, "PBEsol": 31.37}, "shifts": [{"from": "the substrate's own line", "eV": {"r²SCAN": -0.05, "RPBE": -0.04, "PBEsol": -0.03}, "initial-state_part_in_r²SCAN_eV": 0.12, "final-state_part_in_r²SCAN_eV": -0.17}], "in_r²SCAN": {"bader_charge_without_and_with_the_hole_e": [0.28, -0.27], "correction_for_the_hole's_images_already_included_eV": 0.0}}, {"line": "W 4f7/2", "atom": "W12", "which_is": "surface W bonded to 10 W, and to F of the species", "atoms_like_it_with_itself": 1, "bond_lengths_ang": {"W": "2.64 to 3.35", "species F": [1.87]}, "height_over_the_clean_face's_outermost_heavy_atom_ang": 0.3, "binding_energy_eV": {"r²SCAN": 31.84, "RPBE": 31.79, "PBEsol": 31.79}, "shifts": [{"from": "the substrate's own line", "eV": {"r²SCAN": 0.45, "RPBE": 0.4, "PBEsol": 0.4}, "initial-state_part_in_r²SCAN_eV": 0.56, "final-state_part_in_r²SCAN_eV": -0.11}], "in_r²SCAN": {"bader_charge_without_and_with_the_hole_e": [0.56, 0.03], "correction_for_the_hole's_images_already_included_eV": 0.0}}], "agreement_of_the_functionals": {"shifts_whose_sign_they_agree_on": 9, "shifts_whose_sign_they_disagree_on": 0, "other_shifts_within_0.1_eV_of_zero_in_one_or_more": 3, "their_mean_span": "0.13 eV, or 4% of the shifts' mean size"}, "clean_face's_top_atoms'_binding_energies_in_r²SCAN_eV": ["W bonded to 10 W, 0.0 Å deep: 31.16", "W bonded to 14 W, 2.2 Å deep: 31.40"], "structure": {"about": "In Å, with z along the outward normal. The atoms with lines are numbered, and the rest of the species and the slab's nearest atoms follow.", "cell_ang": [[10.951, 0.0, 0.0], [-3.65, 10.325, 0.0], [0.0, 0.0, 21.0]], "atoms": ["F1 0.00 0.00 0.00", "C2 3.84 -1.87 -0.32", "F3 6.25 -5.30 0.39", "C4 3.83 -3.32 -0.20", "C5 2.85 0.26 0.16", "C6 3.73 -0.75 0.57", "F7 2.84 1.36 0.97", "W8 4.29 -0.09 -1.66", "W9 2.37 -2.58 -1.74", "W10 1.53 0.09 -1.53", "W11 4.35 -7.69 -1.72", "W12 6.28 -5.16 -1.47", "F 4.51 -0.63 1.64", "F 3.90 -6.45 -0.11", "F 3.82 -3.81 1.07", "W -1.21 0.03 -1.68", "W 3.36 -5.06 -1.65", "W 5.36 -2.64 -1.73", "W 5.21 -6.44 -3.87", "W 8.90 -5.16 -1.77", "W -0.27 -2.61 -1.78", "W 3.38 -1.27 -3.89", "W 1.57 -3.88 -3.94", "W 3.41 -9.05 -3.88", "W 7.07 -7.76 -1.77", "W 7.06 -0.03 -1.77", "W 5.23 1.29 -3.92", "W 1.54 -7.73 -1.79", "W 2.50 1.29 -3.88", "W 0.64 -1.28 -3.90", "W 7.05 -3.87 -3.93", "W 0.67 -5.16 -1.77", "W 7.98 -2.59 -1.77", "W 2.49 -6.45 -3.91", "W 6.14 -1.27 -3.92", "W 4.33 -3.88 -3.87", "W 7.94 -6.44 -3.89", "W 6.13 2.56 -1.76"]}, "run_times": ["the ground state of a slab in VASP, in PBEsol and then RPBE and then r²SCAN (74 atoms): 6,347 s on 16 vCPUs (AMD EPYC).", "a core hole of a slab in VASP, in PBEsol and then RPBE and then r²SCAN, 12 runs (74 atoms): 2,856 to 10,687 s each on 16 vCPUs (AMD EPYC, Intel Xeon)."]}